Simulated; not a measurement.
{"fragment": "SiClN(C(CH3)(NCH(CH3)2))(CH(CH3)2)", "formula": "SiC8H17N2Cl", "face": "δ-Ni₂Si(100)", "about": "Part of a network of reactions for the thermal atomic layer deposition of Ni2Si on itself. The slab was cut from the crystal at rev-vdW-DF2's lattice (a = 5.016, b = 3.715, c = 7.040 Å), and is 6.9 Å thick, with its lowest 44% of atoms held and Ni outermost. In rev-vdW-DF2 it had the lowest surface energy, by only 1 to 3%, of 57 endings of 9 low-index faces that aren't polar, each in its smallest cell, at chemical potentials midway between those of the film's equilibria with its two neighbouring solids. In rev-vdW-DF2's tests of this slab with Cl, CO and an adatom, a finer k-mesh than the energies' moved an energy of adsorption by up to 0.007 eV (0.5%), a wider cell (where the site was the same) by 0.009 eV (0.7%), and more held layers by 0.07 eV (5.0%), where the percentages are of those energies' mean size. The film is taken to be this form of the crystal, though it may grow in another, or be amorphous.", "method": "Plane-wave PAW DFT. rev-vdW-DF2 made the structures and vibrations, from starts that learned potentials proposed, and r²SCAN+rVV10, optB88-vdW and RPBE are single points on those structures. optB88-vdW is close kin to rev-vdW-DF2, so their agreement shows little, and RPBE has no dispersion, so it binds large fragments too weakly. A star marks what is adsorbed. Each fragment is alone in its cell on a clean face, where a film that grows is crowded and rough. Energies are electronic, with no zero-point energy unless they say so. The slab is Ni72Si36, with its lowest 48 atoms held, in a cell of 1.57 nm² by 25 Å, with a dipole correction. Its k-mesh is 2×2 shifted for structures and 2×2 shifted for energies, which are extrapolated from a Gaussian smearing of 0.2 eV. Each energy had a search for lower electronic states. rev-vdW-DF2's also tested for a magnet, and the other methods have spin only where it found one. Free molecules and solids were relaxed in rev-vdW-DF2 too, in cells and meshes of their own, and each method has one cutoff for them and the slab. Atoms count as bonded within 1.22 times the sum of their covalent radii plus 0.1 Å, and hollows of different stacking aren't told apart. Wavenumbers are with the slab held still, so by the reduced mass the stretch of a bond to one of its atoms is too low, by up to about half where that atom is much the lighter.", "search": "The learned potential PET-MAD relaxed 112 starts, which were made by docking it at random sites. It then tried 96 changes to the lowest. Another learned potential relaxed 144 more starts. DFT relaxed 4 of the proposed structures.", "known_errors": ["Against 9 binding energies of H, O and small molecules on Ru, Rh and Ir, derived from measurements, the mean absolute error was 0.33 eV (29% of the mean size) in rev-vdW-DF2, 0.49 (43%) in r²SCAN+rVV10, 0.33 (29%) in optB88-vdW and 0.29 (25%) in RPBE. In rev-vdW-DF2, all of them were too strong. RPBE's error is mostly that of NH₃ and two alkanes, which it binds too weakly or not at all. In rev-vdW-DF2, 7 differences between them of over 0.2 eV (0.61 on average) were 25% off, and 100% had the right sign. So rev-vdW-DF2 missed our pass mark (0.2 eV and 25%, with differences under 50% off and 85% right in sign). Trends between faces are barely tested. No measured case had a halogen, a precursor or a large ligand, or was on Mo or a compound.", "A random 75 early fragments were searched again, about three times as hard and from another seed. In rev-vdW-DF2 that found a state over 0.1 eV lower (3% of a mean formation energy) in 6 of them, by at most 0.8 eV. The larger ones among them had had about 50 to 65 starts on PET-MAD, where later ones have 112."], "first_starts_that_became_something_else_on_PET-MAD": {"[CH3][CH]([CH3])[N]1[C]2([CH3])[N]([CH]([CH3])[CH3])[Si]12[Cl]*": 20, "SiN(C(CH3)(NCH(CH3)2))(CH(CH3)2)* + Cl*": 14, "cyclo[C(CH3)(NCH(CH3)2)N(CH(CH3)2)SiCl]*": 4, "[CH3][CH]([CH3])[N]1[Si]2[N]([CH]([CH3])[CH3])[C]12[CH3]* + Cl*": 2, "others": 2}, "formation_energy_eV": {"reaction": "8 CH4(g) + 2 NH3(g) + SiH4(g) + HCl(g) → SiClN(C(CH3)(NCH(CH3)2))(CH(CH3)2)* + 13 H2(g)", "rev-vdW-DF2": 3.04, "r²SCAN+rVV10": 3.58, "optB88-vdW": 2.96, "RPBE": 6.97, "range": "4.01 eV, 97% of their mean size (0.62 eV without RPBE)", "signs": "agree"}, "in_rev-vdW-DF2": {"bonded": "N to 1 Ni; H to 1 Ni; Si to 3 Ni and 1 Si", "bonds_to_the_slab_Å": {"N6–Ni(s)": [1.99], "H11–Ni(s)": [1.76], "Si18–Ni(s)": [2.19, 2.28, 2.67], "Si18–Si(s)": [2.73]}, "own_bonds_Å": {"C1–C5": 1.5, "C5–N6": 1.33, "N6–C7": 1.48, "C7–C9": 1.54, "C7–C13": 1.53, "C5–N17": 1.35, "N17–Si18": 1.82, "Si18–Cl19": 2.13, "N17–C20": 1.48, "C20–C22": 1.53, "C20–C26": 1.53}, "bader_charge_e": 0.28, "bader_charges_e": {"C1": 0.02, "C5": 1.01, "N6": -1.07, "C7": 0.35, "C9": -0.03, "C13": 0.01, "N17": -1.41, "Si18": 1.62, "Cl19": -0.75, "C20": 0.34, "C22": 0.02, "C26": 0.02}, "work_function_eV": {"clean": 4.96, "with_it": 4.02}, "d_band_centre_of_the_bonded_atoms_when_clean_eV": -1.48, "largest_move_of_a_slab_atom_Å": 0.29, "wavenumbers_cm-1": "40 52 62 74 84 105 108 116 119 144 157 176 186 200 217 228 251 265 278 288 308 349 384 429 437 444 460 469 503 547 574 687 807 829 859 879 904 920 927 947 992 1010 1046 1064 1109 1117 1135 1153 1174 1272 1285 1308 1326 1343 1350 1352 1356 1371 1398 1409 1425 1428 1428 1440 1442 1448 1453 1459 1479 1526 2539 2868 2941 2942 2948 2951 2958 2971 3006 3008 3010 3013 3020 3021 3024 3032 3094", "poses_and_their_eV_above_it_on_the_structures_mesh": [["N to 1 Ni; H to 1 Ni; Si to 3 Ni and 1 Si", 0.0], ["N to 1 Ni; Si to 3 Ni and 1 Si", 0.01]], "structure_Å": "C1 0.00 0.00 4.24; H2 -0.72 0.83 4.24; H3 0.98 0.40 4.50; H4 -0.29 -0.71 5.03; C5 0.05 -0.69 2.91; N6 -1.03 -0.85 2.14; C7 -2.35 -0.77 2.81; H8 -2.17 -0.69 3.89; C9 -3.17 0.47 2.42; H10 -3.78 0.82 3.27; H11 -3.97 0.18 1.67; H12 -2.54 1.31 2.10; C13 -3.15 -2.06 2.62; H14 -4.09 -2.00 3.19; H15 -3.41 -2.21 1.56; H16 -2.58 -2.93 2.96; N17 1.19 -1.25 2.45; Si18 0.82 -2.59 1.28; Cl19 0.01 -4.06 2.60; C20 2.58 -0.98 2.90; H21 3.18 -1.51 2.13; C22 2.97 0.49 2.79; H23 4.07 0.57 2.85; H24 2.56 1.12 3.60; H25 2.65 0.91 1.83; C26 2.92 -1.63 4.24; H27 4.00 -1.57 4.41; H28 2.63 -2.69 4.24; H29 2.41 -1.14 5.09; Ni(s) -0.76 -1.32 0.23; Ni(s) -3.77 0.72 0.01; Ni(s) 0.35 -3.05 -1.30; Si(s) 1.62 -1.14 -0.88; Ni(s) 2.45 -3.22 -0.04"}, "run_times": ["a search for a fragment's poses with the learned potential PET-MAD (137 atoms): 1,331 s on 16 vCPUs (AMD EPYC).", "relaxations with a learned potential, and not DFT (137 atoms): 34 s on one shared H100.", "rev-vdW-DF2 relaxation of a slab, 5 runs (108 to 137 atoms): 70 to 774 s each on 16 vCPUs (AMD EPYC, Intel Xeon).", "rev-vdW-DF2 single point on a slab, with a search for lower electronic states, 3 runs (108 to 137 atoms): 65 to 739 s each on 16 vCPUs (AMD EPYC).", "r²SCAN+rVV10 single point on a slab, with a search for lower electronic states, 2 runs (108 to 137 atoms): 244 to 272 s each on 16 vCPUs (AMD EPYC).", "optB88-vdW single point on a slab, with a search for lower electronic states, 2 runs (108 to 137 atoms): 76 to 92 s each on 16 vCPUs (AMD EPYC, Intel Xeon).", "RPBE single point on a slab, with a search for lower electronic states, 2 runs (108 to 137 atoms): 70 to 92 s each on 16 vCPUs (AMD EPYC, Intel Xeon).", "rev-vdW-DF2 force constants of an adsorbate by finite differences in the DFT code, 5 runs (137 atoms): 886 to 3,390 s each on 16 vCPUs (AMD EPYC, Intel Xeon)."]}